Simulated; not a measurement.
{"material": "amorphous SiO₂/largely crystalline HfO₂ with an oxide layer of 50% Mg and 50% U", "family": "dipole layers between amorphous silica and largely crystalline hafnia", "design": {"dopant": "U", "codopant": "Mg", "share": 50}, "added_cations_1e14_per_cm2": {"Mg": 3.63, "U": 3.63}, "method": "Learned potentials made this structure. NEP89 quenched the two films, and PET-MAD relaxed them, and then, with every mass set to 25 u, melted the middle of the stack at 5000 K, held it at 3200 K for 4.5 ps, cooled it to 1400 K in 9 ps and then to 100 K, and relaxed it. r²SCAN at 500 eV (PAW, Γ point, dipole correction) then relaxed it for up to 12 steps, towards 0.12 eV/Å. Atoms tagged 0 stayed where the potentials put them, and those tagged 2 moved as one body. The undoped stacks' and crystalline oxides' values were calculated beforehand in the DFT code, with the same PAW files. A threshold shift is the vacuum step of a blank, which is the same stack with a layer of HfO₂, less this stack's.", "check_against_measurements": "This method missed its check: for six elements, differences between mean shifts were 0.32 V off, where 0.25 was allowed and predicting no change gives 0.44. That supports a large change's direction, and not its size. The other quantities are unchecked. No measured shift was compared for U.", "limits": "There is no silicon channel, gate metal or fixed charge, and the layer was put at the interface by hand. The potentials have no explicit long-range electrostatics. PET-MAD's energies favour large dipoles more than r²SCAN's do, so it probably exaggerates differences between layers. The slab's free faces can set its gap. The melt's height is fixed by an assumed volume for each oxide, which the added thickness mostly repeats.", "note": "This is one small glass. Its step scatters from glass to glass by 0.6 to 1.2 V, depending on the layer, so only the mean of many is a prediction. A state's shares are as the DFT code divides it among the atoms, and another division would give other shares.", "zero_of_the_shifts": "The blank only adds HfO₂ to HfO₂, which should shift nothing, yet its vacuum step lies 0.26 ± 0.05 V from that of the stack with no layer, for an unknown cause. So the zero of these shifts is unsure by about that much, and those from the blank were mostly more negative than the measured ones.", "threshold_shift_of_all_cells_V": {"mean": -0.366, "standard_error": 0.068, "cells": 126, "mean_from_the_stack_with_no_layer": -0.092}, "r2SCAN": {"vacuum_step_hafnia_less_silica_eV": -1.847, "slab_gap_eV": 1.334, "highest_filled_state_shares": {"O": 0.95, "Si": 0.05, "Hf": 0.0, "Mg": 0.0, "U": 0.0}, "lowest_empty_state_shares": {"O": 0.09, "Si": 0.0, "Hf": 0.0, "Mg": 0.0, "U": 0.9}, "threshold_shift_V": 0.452, "largest_force_left_eV_per_angstrom": 0.083, "dopants": {"Mg": {"effective_coordination_number": 4.12, "oxygen_bond_angstrom": 2.028, "share_of_its_oxygens_on_Si": 0.59, "share_of_its_oxygens_on_Hf": 0.24}, "U": {"effective_coordination_number": 4.47, "oxygen_bond_angstrom": 2.001, "share_of_its_oxygens_on_Si": 0.29, "share_of_its_oxygens_on_Hf": 0.35}}, "Si_O_Si_bridges": 43, "oxygens_on_one_Si": 11, "O_O_bonds": 0}, "structure_from_the_learned_potentials": {"cell_angstrom": [10.5, 10.5, 29.0], "elements": "O O Si O Si O O O O O Si Si O O O O O O O Si O O Si O O O O O Si O O O O Si O Si O Si O O Si O O O Si O O O Si O Si Si Si Si Si O O O O O O O O O Si Si Si Si O Si O Si O O O Hf O O O O O O O Hf Hf O O O O O Hf Hf O O O O O O Hf Hf O O Hf O Hf O O Hf Hf O Hf Hf O O Hf O Hf O O Hf O O O O O O Hf O Hf O O Hf O O O Hf O Hf Hf O O Hf Hf O Mg O U O O O U Mg Mg O O O O O Mg U O U O O O O O O", "tags": "111011001000011111000100110010101011101010011011010000000011000001111111212212121112222111212211112111111221122112221222212122221122111211222112111111111111111111111111", "positions_angstrom": [[2.483, 3.464, 11.687], [10.193, 4.79, 9.381], [1.393, 0.692, 9.2], [2.556, 7.418, 8.571], [7.216, 8.716, 14.898], [2.292, 6.734, 14.677], [2.048, 0.667, 7.744], [3.734, 3.728, 5.81], [1.395, 9.61, 9.796], [0.396, 8.59, 7.526], [4.088, 7.032, 8.22], [5.14, 9.681, 6.691], [4.251, 5.845, 7.133], [0.328, 8.208, 19.432], [7.365, 1.913, 16.457], [0.193, 5.05, 16.284], [0.217, 7.244, 9.733], [1.045, 5.514, 12.041], [7.866, 5.01, 7.421], [4.957, 4.532, 6.495], [5.914, 10.472, 7.893], [8.177, 0.039, 9.229], [1.022, 4.642, 8.384], [4.654, 8.32, 7.43], [6.883, 3.153, 12.221], [6.497, 8.772, 10.039], [7.579, 8.41, 7.722], [7.849, 2.363, 8.161], [7.918, 3.696, 11.091], [9.134, 9.117, 5.649], [9.961, 6.622, 14.106], [1.551, 3.405, 7.472], [7.005, 4.149, 9.812], [1.189, 8.236, 8.874], [4.516, 1.842, 11.934], [9.481, 6.178, 10.396], [3.471, 8.561, 12.406], [7.139, 3.821, 8.24], [3.536, 5.882, 11.615], [9.204, 5.132, 5.278], [2.304, 4.967, 11.132], [6.347, 9.361, 5.616], [3.873, 10.435, 6.018], [2.224, 4.904, 9.49], [6.12, 1.239, 15.629], [7.524, 7.031, 5.535], [6.174, 7.076, 11.762], [10.407, 1.295, 9.029], [2.306, 0.413, 6.16], [2.41, 1.344, 10.259], [7.704, 5.474, 5.873], [7.001, 9.549, 8.716], [0.225, 5.644, 5.666], [2.143, 3.384, 5.93], [7.676, 8.526, 6.096], [5.615, 3.677, 7.711], [6.231, 4.824, 5.466], [2.024, 1.841, 5.427], [5.174, 6.64, 9.357], [8.733, 2.343, 10.637], [0.423, 7.21, 5.21], [0.58, 5.734, 7.26], [1.295, 9.807, 5.494], [1.266, 4.502, 5.101], [0.193, 8.676, 5.934], [6.505, 7.079, 10.19], [9.73, 7.947, 13.143], [8.789, 1.54, 9.25], [8.86, 4.956, 11.477], [6.043, 1.782, 12.571], [5.906, 1.913, 14.209], [2.923, 1.934, 11.717], [9.212, 6.85, 22.064], [0.421, 2.947, 19.791], [7.462, 9.602, 23.838], [5.715, 8.314, 23.458], [3.95, 8.174, 20.042], [2.216, 4.33, 21.874], [5.426, 8.022, 17.96], [3.966, 1.92, 23.897], [4.68, 1.076, 16.398], [6.72, 0.411, 12.186], [1.403, 10.482, 15.557], [9.218, 3.071, 23.462], [0.464, 0.486, 22.364], [5.72, 4.322, 21.878], [0.468, 1.92, 23.891], [3.707, 8.845, 15.44], [2.41, 7.954, 17.951], [7.496, 2.946, 20.106], [9.213, 8.314, 23.457], [9.244, 9.478, 19.762], [3.959, 9.604, 23.832], [7.463, 7.162, 23.885], [3.948, 2.958, 20.036], [9.003, 3.042, 18.194], [0.202, 7.842, 16.521], [7.644, 8.233, 19.268], [7.464, 5.731, 22.358], [7.436, 1.562, 18.626], [5.716, 2.679, 18.343], [0.483, 5.473, 20.149], [5.788, 9.232, 19.751], [7.464, 0.157, 20.262], [0.587, 6.584, 18.141], [3.961, 7.164, 23.884], [3.964, 4.359, 23.83], [4.011, 1.532, 18.503], [0.573, 1.541, 18.336], [0.46, 9.605, 23.829], [3.962, 5.733, 22.358], [7.268, 6.677, 17.818], [5.622, 5.513, 18.237], [7.468, 1.918, 23.899], [3.965, 0.486, 22.37], [0.466, 4.361, 23.826], [3.945, 6.709, 18.639], [5.718, 9.572, 21.88], [2.215, 6.852, 22.06], [5.718, 3.068, 23.465], [2.217, 1.6, 22.076], [1.91, 3.644, 14.442], [5.714, 6.846, 22.068], [7.41, 5.469, 20.216], [2.212, 9.576, 21.874], [9.216, 4.325, 21.875], [2.217, 3.072, 23.46], [5.717, 1.597, 22.083], [2.198, 9.341, 19.683], [0.584, 8.824, 13.297], [9.215, 1.601, 22.078], [7.466, 0.483, 22.371], [3.956, 0.209, 20.15], [7.482, 7.74, 16.146], [5.826, 0.102, 18.342], [2.213, 8.316, 23.454], [3.973, 5.469, 20.252], [5.738, 4.108, 19.791], [0.463, 5.735, 22.352], [7.469, 4.358, 23.833], [9.208, 9.576, 21.878], [9.148, 4.358, 19.803], [2.202, 4.026, 19.735], [0.464, 7.165, 23.88], [6.836, 9.039, 12.125], [0.078, 2.168, 16.342], [1.795, 8.606, 15.615], [7.981, 6.615, 9.724], [9.157, 5.943, 18.375], [4.997, 5.712, 14.135], [9.043, 3.567, 16.162], [1.475, 1.714, 14.655], [1.824, 9.675, 12.076], [8.455, 8.806, 13.814], [9.289, 7.455, 11.697], [9.234, 0.378, 18.322], [5.975, 8.404, 13.925], [6.683, 10.14, 15.573], [5.081, 9.543, 16.689], [0.809, 5.16, 14.178], [2.331, 2.668, 18.129], [4.341, 7.065, 13.184], [9.623, 3.743, 14.263], [2.299, 5.446, 18.255], [2.209, 0.185, 18.208], [2.093, 1.036, 12.808], [0.527, 0.184, 20.2], [7.716, 4.931, 16.473]]}, "structure_after_r2SCAN": {"cell_angstrom": [10.5, 10.5, 29.0], "elements": "O O Si O Si O O O O O Si Si O O O O O O O Si O O Si O O O O O Si O O O O Si O Si O Si O O Si O O O Si O O O Si O Si Si Si Si Si O O O O O O O O O Si Si Si Si O Si O Si O O O Hf O O O O O O O Hf Hf O O O O O Hf Hf O O O O O O Hf Hf O O Hf O Hf O O Hf Hf O Hf Hf O O Hf O Hf O O Hf O O O O O O Hf O Hf O O Hf O O O Hf O Hf Hf O O Hf Hf O Mg O U O O O U Mg Mg O O O O O Mg U O U O O O O O O", "tags": "111011001000011111000100110010101011101010011011010000000011000001111111212212121112222111212211112111111221122112221222212122221122111211222112111111111111111111111111", "positions_angstrom": [[2.468, 3.388, 11.65], [10.202, 4.788, 9.378], [1.374, 0.68, 9.175], [2.556, 7.418, 8.571], [7.311, 8.655, 14.769], [2.276, 6.594, 14.544], [2.048, 0.667, 7.744], [3.734, 3.728, 5.81], [1.387, 9.606, 9.795], [0.396, 8.59, 7.526], [4.088, 7.032, 8.22], [5.14, 9.681, 6.691], [4.251, 5.845, 7.133], [0.33, 8.034, 19.197], [7.314, 1.803, 16.24], [0.132, 4.876, 16.044], [0.239, 7.226, 9.72], [1.127, 5.501, 11.953], [7.866, 5.01, 7.421], [4.957, 4.532, 6.495], [5.914, 10.472, 7.893], [8.169, 0.037, 9.248], [1.022, 4.642, 8.384], [4.654, 8.32, 7.43], [6.91, 3.135, 12.194], [6.507, 8.729, 10.016], [7.579, 8.41, 7.722], [7.849, 2.363, 8.161], [7.946, 3.705, 11.079], [9.134, 9.117, 5.649], [9.953, 6.562, 13.962], [1.551, 3.405, 7.472], [7.019, 4.153, 9.812], [1.189, 8.236, 8.874], [4.59, 1.814, 11.706], [9.488, 6.17, 10.325], [3.56, 8.45, 12.213], [7.139, 3.821, 8.24], [3.667, 5.708, 11.609], [9.204, 5.132, 5.278], [2.391, 4.892, 11.083], [6.347, 9.361, 5.616], [3.873, 10.435, 6.018], [2.254, 4.885, 9.459], [6.068, 1.106, 15.438], [7.524, 7.031, 5.535], [6.249, 6.976, 11.708], [10.392, 1.278, 9.009], [2.306, 0.413, 6.16], [2.417, 1.331, 10.193], [7.704, 5.474, 5.873], [7.001, 9.549, 8.716], [0.225, 5.644, 5.666], [2.143, 3.384, 5.93], [7.676, 8.526, 6.096], [5.615, 3.677, 7.711], [6.231, 4.824, 5.466], [2.024, 1.841, 5.427], [5.176, 6.621, 9.341], [8.762, 2.354, 10.624], [0.423, 7.21, 5.21], [0.58, 5.734, 7.26], [1.295, 9.807, 5.494], [1.266, 4.502, 5.101], [0.193, 8.676, 5.934], [6.532, 7.028, 10.134], [9.78, 7.913, 13.033], [8.783, 1.535, 9.244], [8.893, 4.963, 11.454], [6.078, 1.733, 12.419], [5.81, 1.79, 14.039], [2.985, 1.881, 11.625], [9.198, 6.644, 21.792], [0.393, 2.769, 19.522], [7.449, 9.397, 23.566], [5.701, 8.108, 23.186], [3.94, 7.974, 19.779], [2.203, 4.124, 21.602], [5.425, 7.841, 17.698], [3.952, 1.714, 23.624], [4.625, 0.902, 16.185], [6.811, 0.391, 12.041], [1.491, 10.328, 15.359], [9.205, 2.866, 23.19], [0.45, 0.28, 22.092], [5.706, 4.116, 21.605], [0.454, 1.714, 23.619], [3.729, 8.67, 15.155], [2.421, 7.807, 17.67], [7.493, 2.767, 19.843], [9.199, 8.109, 23.184], [9.228, 9.296, 19.498], [3.946, 9.399, 23.56], [7.45, 6.957, 23.612], [3.911, 2.769, 19.773], [8.993, 2.872, 17.921], [0.194, 7.732, 16.334], [7.637, 8.049, 19.03], [7.45, 5.525, 22.086], [7.413, 1.378, 18.384], [5.691, 2.49, 18.111], [0.474, 5.288, 19.887], [5.778, 9.042, 19.488], [7.454, -0.032, 19.998], [0.566, 6.427, 17.912], [3.948, 6.959, 23.612], [3.95, 4.154, 23.558], [3.975, 1.353, 18.257], [0.552, 1.356, 18.082], [0.446, 9.4, 23.556], [3.949, 5.528, 22.086], [7.26, 6.49, 17.579], [5.606, 5.328, 17.976], [7.454, 1.712, 23.627], [3.951, 0.28, 22.098], [0.452, 4.155, 23.553], [3.94, 6.526, 18.365], [5.704, 9.367, 21.607], [2.201, 6.647, 21.788], [5.705, 2.863, 23.192], [2.203, 1.395, 21.804], [1.868, 3.555, 14.3], [5.7, 6.641, 21.796], [7.389, 5.29, 19.938], [2.198, 9.37, 21.602], [9.203, 4.12, 21.602], [2.203, 2.866, 23.188], [5.704, 1.392, 21.811], [2.195, 9.162, 19.43], [0.681, 8.722, 13.163], [9.201, 1.395, 21.806], [7.452, 0.278, 22.099], [3.942, 0.008, 19.887], [7.562, 7.637, 15.978], [5.808, -0.075, 18.098], [2.199, 8.111, 23.181], [3.955, 5.275, 19.974], [5.71, 3.927, 19.523], [0.45, 5.53, 22.08], [7.455, 4.153, 23.56], [9.194, 9.37, 21.606], [9.133, 4.181, 19.539], [2.18, 3.849, 19.458], [0.451, 6.959, 23.608], [6.931, 9.006, 12.009], [0.054, 1.973, 16.077], [1.801, 8.446, 15.409], [8.005, 6.589, 9.638], [9.153, 5.777, 18.136], [5.066, 5.763, 14.199], [9.002, 3.386, 15.913], [1.508, 1.602, 14.529], [1.945, 9.594, 11.952], [8.582, 8.834, 13.746], [9.256, 7.476, 11.605], [9.21, 0.204, 18.06], [6.094, 8.352, 13.772], [6.704, 10.043, 15.44], [5.055, 9.367, 16.447], [0.762, 5.053, 13.997], [2.298, 2.5, 17.854], [4.423, 7.016, 13.111], [9.582, 3.62, 14.042], [2.272, 5.288, 17.991], [2.187, 0.012, 17.969], [2.227, 0.944, 12.733], [0.505, 0.005, 19.933], [7.702, 4.779, 16.232]]}, "run_times": ["melt and quench of 2 cells with the learned potential PET-MAD, 64 runs (168 atoms): 2,465 to 4,937 s each on 4 vCPUs (AMD EPYC, Intel Xeon).", "r²SCAN relaxation, 128 runs (168 atoms): 427 to 2,432 s each on 16 vCPUs (AMD EPYC, Intel Xeon).", "HSE06 single point, 4 runs (168 atoms): 837 to 1,033 s each on 16 vCPUs (AMD EPYC)."]}